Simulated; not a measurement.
{"formula": "BaMgGeS4", "space_group": "P2_1/m", "property": "spin–orbit splittings at the band edges", "method": {"name": "r²SCAN with spin–orbit coupling", "program": "dft", "known_error": "In our tests on 11 semiconductors with no atom heavier than tellurium, r²SCAN's split-off energies were typically 5% under the measured ones (in Carrier and Wei, arXiv:cond-mat/0403409), while its gaps are usually too narrow, and its spin splittings have had only one test against measurement (Sakano et al., arXiv:1205.3005)."}, "notes": ["The bands, and so the gap, were made self-consistent with spin–orbit coupling, with no atom moved.", "The crystal has an inversion, which with time reversal keeps every level twofold, so no band's spins are split.", "Coordinates of k are in the reciprocal axes of the conventional cell.", "The remaining notes are on the crystal's structure and ground state.", "The gap in r²SCAN+rVV10 is typically 20 to 30% too narrow, by our tests."], "caution": "The crystal's structure or ground state is in some doubt; see the notes after the results.", "values": {"r²SCAN_gap_without_the_coupling_eV": 2.2, "r²SCAN_gap_with_the_coupling_eV": 2.2, "valence_top_at": "Γ", "conduction_bottom_at": "zone-boundary point k = (0.5, 0, 0)", "valence_spin_splitting_meV": 0, "valence_spin_splitting_coefficient_α_eV_Å": 0, "conduction_spin_splitting_meV": 0, "conduction_spin_splitting_coefficient_α_eV_Å": 0}, "structure": {"cell": {"a": 6.119, "b": 6.819, "c": 8.376, "beta": 105.5}, "sites": [["Ba", "2e", 0.2375, 0.25, 0.0604], ["Mg", "2e", 0.1613, 0.25, 0.5135], ["Ge", "2e", 0.7696, 0.25, 0.6802], ["S", "2e", 0.5223, 0.25, 0.4395], ["S", "2e", 0.6609, 0.25, 0.9086], ["S", "4f", 0.0261, 0.0074, 0.7102]], "relaxed_in": "r²SCAN+rVV10", "starting_structure": "a calculated one from the Alexandria database"}, "ground_state": {"method": "r²SCAN+rVV10", "program": "dft", "energy_above_hull_meV_per_atom": 84, "magnetic_order": "none"}, "notes_on_the_results": {"notes": ["Without the coupling, neither edge is a threefold level that lies clear of the other bands, so no split-off energy is given.", "The remaining notes are on the crystal's structure and ground state.", "Another structure of this formula, one built by analogy with a form of BaCdGeS₄, in space group Fdd2, lies 74 meV per atom below the crystal."]}, "run_times": {"this_property": ["r²SCAN single point, 2 runs (14 atoms): 7 s (30 k-points) and 10 s (120 k-points) on 4 vCPUs (AMD EPYC).", "r²SCAN single point with band energies (14 atoms, 30 k-points, bands at 87 k-points): 11 s on 16 vCPUs (AMD EPYC).", "r²SCAN single point with band energies (14 atoms, 30 k-points, bands at 38 k-points): 17 s on 4 vCPUs (AMD EPYC).", "r²SCAN+SOC single point with band energies (14 atoms, 30 k-points, with a search for the band edges over many further k-points): 17 s on 16 vCPUs (AMD EPYC).", "Together these used 9.7 vCPU-minutes."]}}